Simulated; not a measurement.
{"formula": "ZnGeP2", "space_group": "I-42d", "property": "pair of antisites", "of": {"defect": "Ge and Zn on each other's sites", "charge": 0}, "method": {"name": "r²SCAN supercell, relaxed in a fixed cell", "program": "dft", "known_error": "It wasn't checked against measurement; in seven tests a larger cell changed it by up to 0.34 eV, and may change it by more where the two atoms aren't neighbours or leave their sites."}, "notes": ["Two nearby atoms of unlike elements, from among Ge and Zn, were exchanged in a supercell of 64 atoms that repeats every 10.9 Å, and all atoms were relaxed in the fixed cell.", "Only the neutral defect was calculated, though in a crystal with a gap a charged one may cost less.", "The remaining notes are on the crystal's structure and ground state.", "The gap in r²SCAN is typically 20 to 30% too narrow, by our tests."], "caution": "The crystal's structure or ground state is in some doubt; see the notes after the results.", "structure": {"cell": {"a": 5.447, "c": 10.73}, "sites": [["Zn", "4a", 0, 0, 0], ["Ge", "4b", 0, 0, 0.5], ["P", "8d", 0.2542, 0.25, 0.125]], "relaxed_in": "r²SCAN", "starting_structure": "a measured one from the Crystallography Open Database"}, "values": {"energy_to_exchange_two_nearby_atoms_eV": 1.06}, "ground_state": {"method": "r²SCAN", "program": "dft", "energy_above_hull_meV_per_atom": 0, "magnetic_order": "none"}, "notes_on_the_results": {"notes": ["The cheapest pair is Ge–Zn (3.85 Å), whose exchange takes 1.06 eV.", "The mean distance to the atoms that were nearest to each site goes from 2.33 to 2.33 Å with Zn on Ge's site and from 2.36 to 2.37 Å with Ge on Zn's site.", "The crystal's gap in r²SCAN is 1.43 eV, and the swap leaves no level deep in it, and no free electrons or holes.", "A learned potential (PET-OMat) gave DFT its first guesses, and found no other low minimum by pushing the atoms around this pair, leaving aside any in which it goes back. Also relaxed: Ge–Zn (3.82 Å), 0.02 eV higher.", "The remaining notes are on the crystal's structure and ground state.", "Learned potentials relaxed some other structures of this formula and put them higher, and DFT didn't calculate them, so one may still be lower."]}, "run_times": {"this_property": ["The learned potential PET-OMat, relaxations of a supercell with an antisite pair (64 atoms, 2 defect positions): 23 s on 16 vCPUs (AMD EPYC).", "r²SCAN relaxation in a fixed cell, 3 runs (64 atoms, 9 k-points): from 1.8 min (3 steps) to 7.6 min (4 steps) on 16 vCPUs (Intel Xeon), summing to 11 min.", "r²SCAN single point, 6 runs (64 atoms): from 55 s (16 k-points) to 5.7 min (9 k-points, spin-polarised) on 16 vCPUs (Intel Xeon), summing to 15 min.", "r²SCAN single point, 2 runs (8 atoms): 3 s (72 k-points) and 5 s (128 k-points) on 4 vCPUs (Intel Xeon).", "Together these used 7.0 vCPU-hours.", "Its runs, timed or not, include those on the perfect crystal."]}}